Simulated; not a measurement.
{"material": "amorphous Al₈₀Si₁₄Zr₆ oxide", "nominal_atomic_percent": {"Al": 30.77, "O": 61.54, "Si": 5.38, "Zr": 2.31}, "how_its_cells_were_made": "The learned potential PET-MAD-S 1.6 cooled 6 melts of about 98 atoms (starting temperature 3200 to 3300 K) at 70 to 73 K/ps, with its pressure corrected to DFT's, to 45% of their starting temperature, and then to 300 K in a few ps. VASP, in r²SCAN+rVV10 without spin, then relaxed each glass's atoms and volume at 0 K. Springs kept the hot anions from pairing. So fast a quench leaves more disorder than a real glass has, and the composition may really crystallise or unmix.", "cell": "Number 5 of 6. One cell's values scatter about the glass's.", "atoms_in_the_cell": {"Al": 30, "O": 59, "Si": 5, "Zr": 2}, "structure": {"method": "A learned potential's quench, last relaxed in r²SCAN+rVV10 by our DFT code.", "cubic_cell_side_angstrom": 10.348, "positions_angstrom": {"Al": [[10.15, 10.1, 1.53], [9.69, 4.47, 1.27], [4.08, 7.16, 5.14], [2.14, 2.88, 1.97], [3.31, 0.85, 4.08], [10.3, 6.71, 7.85], [5.54, 9.6, 9.34], [7.37, 8.67, 1.27], [5.07, 9.87, 6.18], [2.68, 0.4, 9.95], [9.79, 2.19, 10.06], [0.84, 9.49, 4.01], [0.85, 7.06, 2.03], [6.61, 8.9, 3.97], [9.11, 7.24, 10.21], [7.45, 1.05, 1.77], [1.67, 3.28, 5.14], [4.79, 5.13, 7.6], [0.13, 1.72, 7.36], [2.42, 3.21, 8.72], [5.78, 6.67, 9.9], [3.21, 7.95, 8.05], [4.18, 4.25, 3.87], [9.45, 1.75, 4.17], [7.28, 3.81, 3.29], [2.31, 5.66, 6.38], [7.93, 4.66, 9.02], [0.7, 9.49, 8.99], [6.04, 1.62, 4.7], [2.42, 0.45, 6.77]], "O": [[3.54, 9.4, 7.01], [8.69, 3.7, 10.31], [1.01, 8.81, 2.36], [2.41, 6.99, 5.18], [6.75, 2.2, 6.21], [4.35, 10.29, 0.13], [6.08, 5.23, 8.93], [8.09, 3.85, 7.54], [4.21, 6.69, 6.95], [6.16, 7.77, 2.44], [10.03, 8.13, 8.95], [4.85, 7.94, 9.13], [3.19, 4.42, 7.67], [7.75, 2.0, 3.42], [5.94, 1.83, 1.25], [5.72, 4.57, 6.31], [2.97, 1.48, 8.58], [0.13, 3.18, 4.25], [7.32, 9.86, 2.62], [2.91, 4.23, 10.17], [10.05, 6.18, 0.94], [8.27, 8.97, 6.95], [5.55, 3.14, 3.87], [2.17, 10.2, 4.88], [2.5, 2.34, 3.64], [0.46, 6.2, 3.47], [3.29, 4.3, 2.27], [1.73, 6.78, 7.78], [6.68, 10.34, 5.15], [5.07, 8.56, 4.92], [4.71, 6.04, 3.78], [1.67, 2.06, 6.39], [9.44, 6.67, 6.28], [9.33, 1.41, 5.92], [9.06, 5.96, 8.88], [8.86, 4.42, 2.77], [4.73, 6.1, 0.95], [4.46, 0.38, 2.85], [7.82, 4.29, 4.96], [2.29, 6.54, 1.2], [9.06, 1.27, 8.55], [0.84, 0.3, 0.06], [7.74, 7.71, 4.6], [0.81, 4.69, 6.11], [9.15, 8.66, 1.05], [0.65, 2.81, 8.77], [9.01, 1.15, 1.0], [5.91, 10.25, 7.75], [4.41, 1.06, 5.45], [10.27, 0.51, 3.21], [7.32, 7.14, 0.19], [0.6, 3.2, 1.2], [0.84, 0.05, 7.52], [6.87, 9.8, 0.04], [10.08, 8.86, 5.09], [2.38, 9.05, 9.27], [3.07, 1.68, 1.05], [3.06, 4.37, 5.14], [6.49, 4.98, 2.27]], "Si": [[8.85, 8.1, 5.7], [5.62, 6.27, 2.43], [3.21, 5.3, 0.95], [4.58, 1.01, 1.37], [7.09, 3.78, 6.31]], "Zr": [[7.83, 0.53, 7.13], [9.77, 5.15, 4.64]]}}, "density": {"method": "The volume that VASP's r²SCAN+rVV10 gave after the learned potential's quench.", "known_error": "It was 4% from the measured density (root mean square) in 45 oxide glasses and dense films.", "g_per_cm3": 3.11}, "thermal_conductivity": {"method": "Calculated by the harmonic theory of Allen and Feldman, in r²SCAN+rVV10 without spin, by our plane-wave PAW DFT code. That relaxed the cell's atoms again at its volume, to 0.003 eV/Å, and found its force constants by perturbation theory, at 500 eV and Γ. They were interpolated to 4×4×4 wavevectors, with the long-ranged forces of the Born charges. A mode's diffusivity sums its couplings to the others by the heat flux, and we gave that sum's delta function a Gaussian's standard deviation of 1.6 meV, which is four spacings of the lower half of the modes. The modes have Bose–Einstein statistics, and the structure is frozen at every temperature. Anharmonicity, the long free paths of sound waves, any electrons' heat and a film's interfaces are left out.", "known_error": "It usually reads low, and it failed its check on films. For about 55 bulk oxide glasses at room temperature, it gave a median 0.8 of the measured value, and 0.65 to 1.1 for eight in ten. About a quarter of those were measured as diffusivities, which we multiplied by our own heat capacities. For 19 oxide and nitride films the median was 0.8 too, but that range was 0.5 to 1.6, and it predicted the changes between one laboratory's films no better than assuming none. In–Zn and In–Ga–Zn oxides read 0.45 to 0.75, and no oxide of Hf or Zr could be checked. Other temperatures are nearly unchecked, and the cold values can be much lower still, as Si₃N₄'s was at 100 K.", "at_300_k_w_per_m_k": 1.27, "along_x_y_and_z_at_300_k_w_per_m_k": [1.29, 1.22, 1.31], "by_temperature_w_per_m_k": {"100 K": 0.499, "150 K": 0.778, "200 K": 0.994, "250 K": 1.16, "300 K": 1.27, "400 K": 1.43, "500 K": 1.51, "600 K": 1.57}}, "dielectric_response": {"method": "Perturbation theory in r²SCAN+rVV10 by our DFT code, on a shifted 2×2×2 mesh, with the ions' part from the harmonic modes at Γ. One soft mode can dominate that part in a cell.", "known_error": "These weren't themselves checked against measurements. In 356 oxide cells both constants were a median 2% above those of a method in VASP, whose static constant erred by about 25% against measured oxides. That one was 1.6 to 1.8 times too high for five of nine films with much La or Zr, and only 0.4 to 0.6 of the four highest measured constants, those of Nb₂O₅, SrTa₂O₆, LaLuO₃ and a bismuth borate.", "electronic_dielectric_constant": 2.77, "static_dielectric_constant": 14.6, "mean_born_charges_e": {"Al": 2.78, "O": -1.83, "Si": 3.14, "Zr": 4.38}}, "run_times": ["r²SCAN+rVV10 relaxation, perturbation theory with a field and Allen–Feldman sums in our DFT code (96 atoms): 328 s on 16 vCPUs (AMD EPYC)."]}